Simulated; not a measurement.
{"formula": "Dy3Si2O6Cl5", "space_group": "C2/m", "property": "effective masses", "method": {"name": "r²SCAN without spin–orbit coupling or phonons, as the bare bands' conductivity masses, averaged over each edge's carriers at 300 K", "program": "Our DFT code and BoltzTraP2 26.3.1"}, "notes": ["A carrier's mass is the harmonic mean over directions.", "The distance to the next band is the least at one k-point, among the states within 0.1 eV of the edge.", "Real 4f levels, which are left out, can lie within the gap, and then take the place of a band edge.", "Coordinates of k are in the reciprocal axes of the conventional cell.", "The remaining notes are on the crystal's structure and ground state.", "Dy is calculated as trivalent, with its 4f electrons held in the core, so their moment and levels are left out. Its PAW file is pslibrary's, regenerated with an added f projector that was set by agreement with VASP.", "The gap in r²SCAN is usually too narrow, but the 4f levels that are left out, above all Pr's and Tb's, can really lie inside a wide gap, and make the real one narrower still."], "caution": "Some of these results are doubtful; see the notes after them.", "values": {"electron_mass_mₑ": 1.6, "electron_masses_by_direction_mₑ": {"along b": 0.66, "along a": 4.4, "normal to the ab plane": 12}, "electron_density_of_states_mass_mₑ": 3.0, "effective_density_of_conduction_states_at_300_K_per_cm3": 1.3e+20, "conduction_bottom_at": "zone-boundary point k = (1, 0, −0.5)", "distance_to_the_next_conduction_band_eV": 0.22, "hole_mass_mₑ": 5.2, "hole_masses_by_direction_mₑ": {"along b": 3.1, "at 10° from c": 5.4, "at 10° from the normal to the bc plane": 14}, "hole_density_of_states_mass_mₑ": 5.5, "effective_density_of_valence_states_at_300_K_per_cm3": 3.2e+20, "valence_top_at": "Γ", "distance_to_the_next_valence_band_eV": 0.01}, "structure": {"cell": {"a": 10.559, "b": 10.37, "c": 11.607, "beta": 103.25}, "sites": [["Dy", "4e", 0.25, 0.25, 0], ["Dy", "8j", 0.167, 0.2487, 0.6696], ["Si", "8j", 0.0364, 0.1455, 0.1446], ["O", "4g", 0, 0.1409, 0], ["O", "4i", 0.0483, 0, 0.1955], ["O", "8j", 0.0876, 0.2197, 0.8281], ["O", "8j", 0.1747, 0.2185, 0.1718], ["Cl", "4i", 0.2209, 0, 0.6651], ["Cl", "4i", 0.3126, 0, 0.0028], ["Cl", "4i", 0.3767, 0, 0.3578], ["Cl", "8j", 0.1054, 0.2207, 0.4201]], "relaxed_in": "r²SCAN", "starting_structure": "a calculated one from the Materials Project"}, "ground_state": {"method": "r²SCAN", "program": "our DFT code", "energy_above_hull_meV_per_atom": 0, "magnetic_order_without_4f_moments": "none"}, "notes_on_the_results": {"notes": ["HSE06 puts the conduction bottom at zone-boundary point k = (0, 0, 0.5), so the electrons' masses may differ from these."], "on_the_method": {"known_error": "We have no test on bands as narrow as its holes', whose masses depend strongly on the functional, and whose real carriers often hop as small polarons."}}, "run_times": {"this_property": ["Our DFT code, r²SCAN single point with band energies, 5 runs (32 atoms, 18 k-points): from 17 s (bands at 32 k-points) to 54 s (bands at 320 k-points) on 16 vCPUs (AMD EPYC), summing to 3.4 min.", "BoltzTraP2, band interpolation and Boltzmann transport (32 atoms, 12 bands, 478 irreducible k-points): 7 s on 4 vCPUs (AMD EPYC).", "Together these used 55 vCPU-minutes."]}}